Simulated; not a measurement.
{"formula": "C3H6N10O", "space_group": "P2_1/c", "property": "refractive index and optical absorption", "method": {"name": "r²SCAN+rVV10 by independent particles, moved to HSE06's gap, without excitons, local fields, phonons or spin–orbit coupling", "program": "dft", "known_error": "In our tests on three crystals of molecules or rare-gas atoms the refractive index was 6 to 9% too high, partly because their relaxed cells are denser than the measured ones."}, "notes": ["Local fields, which are strong in a molecule or a molecular ion, would lower the index most along its bonds, and can halve the birefringence, though they hardly changed a carbonate's.", "The onsets rest on HSE06's gap, which is too narrow in such crystals, and leave out excitons, which lower a real edge and so take back much of that error, or reverse it. In our two tests, that gap lay 0.3 and 0.4 eV above the measured edge of absorption.", "Coordinates of k are in the reciprocal axes of the conventional cell."], "caution": "The crystal's structure or ground state is in some doubt; see the notes after the results.", "structure": {"cell": {"a": 3.745, "b": 6.082, "c": 33.763, "beta": 94.14}, "sites": [["C", "4e", 0.0204, 0.1889, 0.4159], ["C", "4e", 0.0436, 0.2022, 0.8549], ["C", "4e", 0.3504, 0.0233, 0.0627], ["H", "4e", 0.3095, 0.2036, 0.1862], ["H", "4e", 0.3255, 0.106, 0.7227], ["H", "4e", 0.3188, 0.7624, 0.7847], ["H", "4e", 0.3729, 0.6917, 0.9334], ["H", "4e", 0.3984, 0.6778, 0.4809], ["H", "4e", 0.4367, 0.5668, 0.8187], ["O", "4e", 0.0941, 0.016, 0.7624], ["N", "4e", 0.0008, 0.5659, 0.677], ["N", "4e", 0.0604, 0.6931, 0.0461], ["N", "4e", 0.0855, 0.6472, 0.6101], ["N", "4e", 0.1211, 0.1498, 0.7913], ["N", "4e", 0.207, 0.038, 0.3977], ["N", "4e", 0.2209, 0.1046, 0.36], ["N", "4e", 0.2439, 0.6422, 0.5351], ["N", "4e", 0.283, 0.0282, 0.1008], ["N", "4e", 0.4605, 0.6842, 0.452], ["N", "4e", 0.4696, 0.1797, 0.7009]], "relaxed_in": "r²SCAN+rVV10", "starting_structure": "a measured one from the Crystallography Open Database"}, "values": {"refractive_index_at_long_wavelengths": 1.93, "electronic_permittivity": 3.71, "refractive_index_at_589_nm": 2.12, "refractive_index_at_589_nm_by_polarisation": {"at 26° from a": 1.66, "along b": 1.94, "at 22° from c": 2.65}, "birefringence_at_long_wavelengths": 0.713, "birefringence_at_589_nm": 0.991, "abbe_number": null, "onset_of_direct_absorption_at_1_per_μm_eV": 2.22, "onset_above_band_gap_eV": 0.08, "onset_of_direct_absorption_at_10_per_μm_eV": 2.63, "direct_absorption_at_589_nm_per_μm": 0, "efficiency_of_an_ideal_solar_cell_0.5_μm_thick_by_direct_absorption_percent": 14.8}, "ground_state": {"method": "r²SCAN+rVV10", "program": "dft", "energy_above_hull_meV_per_atom": 357, "magnetic_order": "none"}, "notes_on_the_results": {"notes": ["Every transition is moved up by 0.94 eV, which makes the least direct gap 2.22 eV, as in HSE06. The band gap in HSE06 is 2.14 eV, and without phonons nothing is absorbed between the two.", "The transition across r²SCAN+rVV10's least direct gap, at a point near k = (0.02, 0.37, −0.19), is weak: its Kane energy 2|p|²/m is 0.02 eV, as a mean over polarisations. Several states lie at each end, and the Kane energy is summed over those at one end. The first transition at that point whose mean Kane energy is 1 eV or more lies 1.26 eV higher.", "Some polarisation reaches 1 per μm at 2.22 eV, and at 2.63 eV all of them do, a spread of 0.40 eV. The first polarisation lies at 39° from c and the last at 40° from a, 87° apart. In between, the strongest absorption falls back to 0.96 per μm, at 2.49 eV.", "Up to 9 eV, the mean ε₂, smoothed by 0.1 eV, has 8 peaks, of which the lowest in energy and the most prominent are 2.0 at 2.7 eV, 5.1 at 3.5 eV, 6.6 at 4.2 eV and 2.7 at 5.6 eV.", "The mean index rises by 0.3695 from 656 to 486 nm, for an Abbe number of 3.0, which doesn't count, since the crystal absorbs at or near those wavelengths.", "Sunlight (AM1.5G) offers 11.7 mA/cm² above the band gap of 2.14 eV, of which a film 500 nm thick on a mirror, with no reflection at its front, absorbs 8.8 by direct transitions. With only the radiative loss of a perfect absorber with that gap, a film's efficiency would be 14.8%.", "The remaining notes are on the crystal's structure and ground state.", "Its volume ends 5% smaller than in the measured structure from which it began. The calculation leaves out thermal and zero-point expansion.", "In our tests on crystals of molecules, so narrow a gap in r²SCAN+rVV10 was typically 25 to 40% narrower than HSE06's, which may itself be too narrow."]}, "run_times": {"this_property": ["HSE06 single point with band energies (80 atoms, 18 k-points, bands at 7 k-points): 68 s on 32 vCPUs (Intel Xeon).", "r²SCAN+rVV10 single point with independent-particle optics (80 atoms, 32 k-points, 337 bands, k·p interpolation between the k-points): 72 s on 16 vCPUs (Intel Xeon).", "r²SCAN+rVV10 single point with independent-particle optics (80 atoms, 32 k-points, 1 k-point for the optics, 95 empty bands): 48 s on 16 vCPUs (Intel Xeon).", "Together these used 68 vCPU-minutes."]}}